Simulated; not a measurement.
{"formula": "WO(P2O7)", "space_group": "C2/m", "property": "point defect", "of": {"defect": "S on O's site", "site": ["O", "4i", 0.0126, 0, 0.7554]}, "method": {"name": "HSE06 supercell at one k-point, with the atoms held where r²SCAN+rVV10 left them after a search in PBEsol, and corrected for its size", "program": "VASP 6.6.1, with our DFT code for the band gap and the permittivities, and pydefect 0.10.1 for the correction"}, "notes": ["VASP then ran HSE06 on six of the defect's structures and on the perfect cell, with the atoms held. Those are the states that were stable in r²SCAN or might become so, and the hybrid hasn't tested any other charge. The valence-band top is the perfect cell's highest level, moved by r²SCAN's step from its k-point to the true top, and the gap of 3.6 eV is HSE06's by our DFT code. These values leave out spin–orbit coupling, which hardly changes the ground state's gap.", "No charge more positive than +4 was calculated, though it may reach one, so a level may be missing. An electron that might trap itself beside it wasn't sought. Only the nearest neighbours are listed, so longer bonds may be left out.", "In such a compound of W, HSE06's gap may be too wide as well as too narrow, and the levels' depths err with it.", "The remaining notes are on the crystal's structure and ground state.", "The gap in r²SCAN+rVV10 is typically 20 to 30% too narrow, by our tests."], "caution": "Some of these results are doubtful; see the notes after them.", "values": {"host_band_gap_eV": 3.59, "stable_charges": [4, 3, 0], "further_charges_may_be_stable": true, "transition_levels": [{"charges": "+4/+3", "above_valence_band_eV": 1.17, "below_conduction_band_eV": 2.43}, {"charges": "+3/0", "above_valence_band_eV": 1.44, "below_conduction_band_eV": 2.15}]}, "structure": {"cell": {"a": 15.392, "b": 5.148, "c": 6.901, "beta": 102.55}, "sites": [["W", "4i", 0.0996, 0, 0.2943], ["P", "4i", 0.3365, 0, 0.9531], ["P", "4i", 0.3406, 0, 0.3866], ["O", "4i", 0.0126, 0, 0.7554], ["O", "4i", 0.2424, 0, 0.3611], ["O", "4i", 0.24, 0, 0.8814], ["O", "4i", 0.3733, 0, 0.1872], ["O", "8j", 0.112, 0.2648, 0.1089], ["O", "8j", 0.1142, 0.2621, 0.5012]], "relaxed_in": "r²SCAN+rVV10", "starting_structure": "a calculated one from the Materials Project"}, "ground_state": {"method": "r²SCAN+rVV10", "program": "our DFT code", "energy_above_hull_meV_per_atom": 0, "magnetic_order": "none"}, "notes_on_the_results": {"notes": ["Charges from +4 to −2 were calculated, in a supercell of 88 atoms whose images lie 9.5 Å apart. There, at one mean-value k-point, away from Γ, VASP relaxed 23 defect structures with PBEsol, and then, with r²SCAN+rVV10, the best at each charge that the defect held. A relaxation stops, often at its first step in the second functional, once it is predicted to gain under 4 meV more in the first or 8 meV in the second, and that gain is counted. One that runs out of steps may have up to 50 meV left. The size correction (after Kumagai and Oba) uses a static permittivity of 4.6 to 14.0 by axis. Of three sites it is on the one that is lowest at a charge of 0, by 0.91 and 1.10 eV in PBEsol. Its other charges were started only there, and on another site its levels may differ. Of the six sites that O has, only three were calculated.", "As the Fermi level rises through the gap, the defect's charge goes from +4 to +3, then 0. (+4/+3) lies 1.17 eV above the valence-band top and 2.43 eV below the conduction-band bottom. (+3/0) lies 1.44 eV above the valence-band top and 2.15 eV below the conduction-band bottom. It takes more than one electron at once (negative U), and there the charge +2 lies 1.03 eV higher and +1 lies 0.46 eV higher. No negative state was found to be stable in the gap.", "Counting from the valence-band top, the study from r²SCAN+rVV10's energies, in the same gap, has (+4/0) at 1.33 eV.", "At a charge of 0, it has 1 W at 2.06 Å, where O had 1 W at 1.69 Å, and lies 0.3 Å off the site. At a charge of +3, with one unpaired electron and 80% of the atoms' spin on one W, it has 2 O at 1.56 to 1.62 Å, where O had 1 W at 1.69 Å (of which 1 W is now 2.38 Å away), and lies 1.9 Å off the site, and one P atom has moved 1.1 Å away from the defect's site. At a charge of +4, it has 2 O at 1.56 to 1.59 Å, where O had 1 W at 1.69 Å (of which 1 W is now 2.43 Å away), and lies 1.9 Å off the site, and one P atom has moved 1.1 Å away from the defect's site.", "At a charge of 0, HSE06 leaves a force of 0.9 eV/Å, net of any in the perfect cell, on an atom, so that state might gain up to some tenths of an eV by relaxing."], "on_the_method": {"known_error": "This sort of defect wasn't checked systematically, but donors' levels deeper than 0.1 eV were 0.3 eV from measured ones on average, and anion vacancies' 0.5 eV."}}, "run_times": {"this_property": ["Our DFT code, r²SCAN single point (22 atoms, 48 k-points): 15 s on 4 vCPUs (AMD EPYC).", "Our DFT code, r²SCAN single point (22 atoms, 144 k-points): 9 s on 16 vCPUs (AMD EPYC).", "Our DFT code, r²SCAN single point with band energies, 2 runs (22 atoms, 48 k-points): 7 s (bands at 38 k-points) and 10 s (bands at 78 k-points) on 16 vCPUs (AMD EPYC).", "Our DFT code, HSE06 single point with band energies (22 atoms, 48 k-points, bands at 2 k-points): 2.2 min on 16 vCPUs (AMD EPYC).", "Our DFT code, r²SCAN single point with band energies (22 atoms, 100 k-points, bands at 4 k-points): 8 s on 16 vCPUs (AMD EPYC).", "Our DFT code, r²SCAN DFPT Γ-point phonons, permittivity and Born charges with their ground state (22 atoms, 72 k-points, further k-points of its own for the field's response): 71 s on 16 vCPUs (AMD EPYC).", "pydefect, finite-size charge corrections, 31 runs: 2 to 13 s each on 4 vCPUs (AMD EPYC), summing to 1.9 min.", "Its runs, timed or not, include those on the perfect crystal, and the semilocal search for the defect's structures."]}}